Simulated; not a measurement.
{"formula": "AgMgCrCl6", "space_group": "P-31c", "property": "effective masses", "method": {"name": "r²SCAN+U without spin–orbit coupling or phonons, as the bare bands' conductivity masses, averaged over each edge's carriers at 300 K", "program": "The DFT code and BoltzTraP2 26.3.1"}, "notes": ["A carrier's mass is the harmonic mean over directions.", "The distance to the next band is the least at one k-point, among the states within 0.1 eV of the edge.", "A density-of-states mass is that of one band with both spins which would hold as many carriers.", "Spin–orbit coupling splits a degenerate valence top, and can make the holes' density-of-states mass lighter.", "The moments are held in their order, which a real crystal may have lost at 300 K. Another order, even of nearly the same energy, can halve or double a heavy mass.", "These masses can depend strongly on the U, and with the same U two codes differed by a quarter in one of our tests. Real carriers in such a crystal may hop as small polarons, which are left out.", "Coordinates of k are in the reciprocal axes of the conventional cell.", "The remaining notes are on the crystal's structure and ground state.", "In our tests on five chlorides and bromides, the gap in r²SCAN with a U was up to 1.5 eV too narrow.", "r²SCAN+U can choose the wrong magnetic order, or give one to a crystal that really has none."], "caution": "Some of these results are doubtful; see the notes after them.", "values": {"electron_mass_mₑ": 4.2, "electron_masses_by_direction_mₑ": {"in the ab plane": 5.9, "along c": 2.6}, "electron_density_of_states_mass_mₑ": 6.5, "effective_density_of_conduction_states_at_300_K_per_cm3": 4.2e+20, "conduction_bottom_at": "near k = (0.42, −0.19, 0.32)", "distance_to_the_next_conduction_band_of_its_spin_eV": 0.0, "distance_to_the_conduction_bottom_of_the_other_spin_eV": 1.22, "hole_mass_mₑ": 2.0, "hole_masses_by_direction_mₑ": {"in the ab plane": 2.8, "along c": 1.3}, "hole_density_of_states_mass_mₑ": 4.1, "effective_density_of_valence_states_at_300_K_per_cm3": 2.1e+20, "valence_top_at": "Γ", "distance_to_the_next_valence_band_of_its_spin_eV": 0.0, "distance_to_the_valence_top_of_the_other_spin_eV": 0.03}, "structure": {"cell": {"a": 6.25, "c": 11.877}, "sites": [["Ag", "2b", 0, 0, 0], ["Mg", "2c", "1/3", "2/3", 0.25], ["Cr", "2d", "2/3", "1/3", 0.25], ["Cl", "12i", 0.0155, 0.3657, 0.6353]], "relaxed_in": "r²SCAN+U (U = 1 eV on Cr)", "starting_structure": "a calculated one from the Alexandria database"}, "ground_state": {"method": "r²SCAN+U", "program": "dft", "energy_above_hull_meV_per_atom": 9, "magnetic_order": "ferromagnetic", "kind_of_order_is_decided_in_this_method": false}, "notes_on_the_results": {"notes": ["Two bands of one spin meet at the valence top, to within 5 meV.", "The remaining notes are on the crystal's structure and ground state.", "The magnetic order is undecided, since the lowest states are too close to rank with confidence.", "The gap depends on the order: in r²SCAN+U and on the same k-points, another state, with opposed spins and no net moment, has a gap that is 0.09 eV wider."], "on_the_method": {"known_error": "We have no test on magnets or on bands as narrow as its electrons', whose masses depend strongly on the functional and the U, and whose real carriers often hop as small polarons."}}, "run_times": {"this_property": ["r²SCAN+U single point with band energies, 7 runs (18 atoms, 144 k-points, spin-polarised): from 15 s (bands at 1 k-point) to 92 s (bands at 320 k-points) on 16 vCPUs (Intel Xeon), summing to 5.8 min.", "BoltzTraP2, band interpolation and Boltzmann transport (18 atoms, 12 bands, 436 irreducible k-points): 20 s on 4 vCPUs (AMD EPYC).", "Together these used 95 vCPU-minutes."]}}